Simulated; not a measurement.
{"formula": "Nb3Mn8Al", "space_group": "Cm", "property": "Bader charges", "method": {"name": "r²SCAN, with Bader's analysis of the density", "program": "our DFT code", "known_error": "In our tests on over 100 crystals, our DFT code's and VASP's mean charges of an element differed by 0.01 e in the median, and by about 0.3 e at most, in perchlorates, where our DFT code's match a calculation with all the electrons."}, "notes": ["Sites are numbered by element in the order of the structure's list, and are given only where an element's atoms differ by 0.05 e or more.", "A Bader charge is not an oxidation state: in a salt it's usually smaller, and in an alloy it also counts how the atoms share the space.", "Our own script averages the atoms' charges, and gives any maximum of the density on a bond between two like atoms of a non-metal or metalloid to those atoms.", "Electrons between the atoms, as in an electride, count as an atom's unless the density has a maximum there.", "The remaining notes are on the crystal's structure and ground state.", "A non-collinear magnetic order, of which none was calculated, may be lower.", "r²SCAN can give a metal moments that are too large, or that the real one lacks, and can choose the wrong order."], "structure": {"cell": {"a": 8.536, "b": 5.054, "c": 7.943, "beta": 90.34}, "sites": [["Nb", "2a", 0, 0, 0], ["Nb", "2a", 0.0053, 0, 0.6434], ["Nb", "2a", 0.3178, 0, 0.1456], ["Mn", "2a", 0.49, 0, 0.8186], ["Mn", "2a", 0.6586, 0, 0.0706], ["Mn", "2a", 0.6674, 0, 0.5713], ["Mn", "2a", 0.838, 0, 0.3174], ["Mn", "4b", 0.0759, 0.246, 0.328], ["Mn", "4b", 0.2514, 0.2466, 0.8222], ["Al", "2a", 0.3271, 0, 0.5093]], "relaxed_in": "r²SCAN", "starting_structure": "a calculated one from the Materials Project"}, "values": {"mean_charges_e": {"Nb": 0.65, "Mn": -0.33, "Al": 0.66}, "charges_of_unlike_sites_e": {"Nb1": 0.68, "Nb2": 0.64, "Nb3": 0.63, "Mn1": -0.33, "Mn2": -0.33, "Mn3": -0.39, "Mn4": -0.3, "Mn5": -0.31, "Mn6": -0.32}, "mean_basin_volumes_Å3": {"Nb": 16.1, "Mn": 13.8, "Al": 12.5}}, "ground_state": {"method": "r²SCAN", "program": "our DFT code", "energy_above_hull_meV_per_atom": 28, "magnetic_order": "antiferromagnetic"}, "notes_on_the_results": {"notes": ["The remaining notes are on the crystal's structure and ground state.", "The crystal's relaxation began in space group P3m1 with 12 atoms in the primitive cell, and didn't keep that symmetry."]}, "run_times": {"this_property": ["Our DFT code, r²SCAN single point with Bader charges (24 atoms, 280 k-points, spin-polarised): 2.6 min on 16 vCPUs (AMD EPYC)."]}}